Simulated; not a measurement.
{"formula": "LaY2Sn7", "space_group": "Cmmm", "property": "orbital make-up of the electronic states", "method": {"name": "r²SCAN, with Löwdin's projections of the states", "program": "our DFT code", "known_error": "In our tests on 61 crystals, our DFT code and VASP agreed within 0.05 eV on a centre and 1 point on a share nine times in ten, but another choice of orbitals often changes a share by 10 to 60% of itself, and typically moves a centre by 0.1 eV, or by 0.3 for an early metal's d and 0.7 for a metal's p."}, "notes": ["Our DFT code projects the states on free atoms' orbitals, made orthogonal by Löwdin's method, and our own script averages over energy, so counts and shares are approximate.", "A shell's centre is the mean energy of the middle 80% of its filled states, over all its element's atoms, and its marks are the means around their 10% and 90% points. Its count includes its share of the bonds, so a formally empty shell has one too.", "Energies are from the Fermi level, and states are counted down to −12 eV, or −17 for La 5d, Y 4d, Sn 5s and Sn 5p. A shell may have gaps between its marks, so its centre is a mean and needn't be a level. Weight in a distant band can pull a mark far out, and the centre too.", "Densities of states are of both spins, and are converged to about 5%, except beside narrow peaks and in dips. Those at the Fermi level are averaged over about 0.1 eV, so beside a steep edge they take in its tail.", "The rest of the states lies in shells that aren't named, such as most elements' outer s, or in no orbital, as between the atoms. Most metals' empty p shells aren't projected on, so their neighbours' counts and shares take in part of that weight.", "The d shells of La and Y are wide enough to take in part of the neighbours' states, so their weight in the filled states and at the Fermi level can be too high.", "The f shell of La is empty in the free atom, so its count is mixed in from other states, and its weight in the filled states and at the Fermi level depends much on the projection.", "These states are calculated without spin–orbit coupling, which would split Sn 5p."], "values": {"filled_shells": {"La 5d": {"electrons_per_atom": 2.6, "centre_eV": -2.55, "lower_mark_eV": -7.4, "upper_mark_eV": -0.5}, "La 4f": {"electrons_per_atom": 0.2, "centre_eV": -1.48, "lower_mark_eV": -5.3, "upper_mark_eV": -0.2}, "Y 4d": {"electrons_per_atom": 2.2, "centre_eV": -2.19, "lower_mark_eV": -7.0, "upper_mark_eV": -0.4}, "Sn 5s": {"electrons_per_atom": 1.5, "centre_eV": -7.12, "lower_mark_eV": -9.4, "upper_mark_eV": -3.1}, "Sn 5p": {"electrons_per_atom": 2.5, "centre_eV": -2.65, "lower_mark_eV": -7.0, "upper_mark_eV": -0.8}}, "states_at_the_fermi_level_per_eV_per_atom": 0.38, "mean_states_per_eV_per_atom_in_ranges_from_the_fermi_level": {"−1.5 to 0 eV": 0.57, "−0.3 to 0 eV": 0.4, "0 to 0.3 eV": 0.4, "0 to 1.5 eV": 0.55}, "shares_at_the_fermi_level_percent": {"Sn 5p": 51, "Y 4d": 23, "La 5d": 10, "Sn 5s": 9, "La 4f": 3, "the rest": 4}, "states_at_the_fermi_level_per_eV_per_atom_of_its_element": {"La 5d": 0.38, "La 4f": 0.12, "Y 4d": 0.43, "Sn 5s": 0.05, "Sn 5p": 0.27}}, "structure": {"cell": {"a": 4.441, "b": 26.867, "c": 4.51}, "sites": [["La", "2a", 0, 0, 0], ["Y", "4j", 0, 0.3104, 0.5], ["Sn", "2c", 0.5, 0, 0.5], ["Sn", "4i", 0, 0.2127, 0], ["Sn", "4i", 0, 0.4007, 0], ["Sn", "4j", 0, 0.0985, 0.5]], "relaxed_in": "r²SCAN", "starting_structure": "a calculated one from the Open Quantum Materials Database"}, "ground_state": {"method": "r²SCAN", "program": "our DFT code", "energy_above_hull_meV_per_atom": 33, "magnetic_order": "none"}, "notes_on_the_results": {"notes": ["Within 1.5 eV of the Fermi level the density of states, per eV and atom and averaged over about 0.1 eV, is highest (0.90) at −1.45 eV. It stays above half of that from −2.83 to −0.68 eV, which reaches beyond those 1.5 eV. Within 1.5 eV of the Fermi level it is lowest (0.38) at the Fermi level."]}, "run_times": {"this_property": ["Our DFT code, r²SCAN single point with density of states (10 atoms, 8×8×8 k-mesh, 15×15×15 k-mesh for the density of states): 67 s on 16 vCPUs (AMD EPYC)."]}}